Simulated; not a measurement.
{"formula": "Nb6CoAl", "space_group": "Pm-3", "property": "plasma frequency and Fermi velocity", "method": {"name": "r²SCAN", "program": "The DFT code and BoltzTraP2 26.3.1", "known_error": "In our tests on 28 metals, its plasma frequencies missed the measured ones by 13% in the median and were mostly too high, most of all in the magnets Fe and FeSn, at 1.7 and 2.6 times the measured."}, "notes": ["BoltzTraP2 interpolated the bands from 589 irreducible k-points. The sums over the Fermi surface are at 300 K, without spin–orbit coupling. The plasma frequency is Drude's, unscreened. All electrons are taken to have one mean free path λ, which isn't calculated. Correlations that make electrons heavier are left out.", "These are the figures of the magnetic order that is given, and can change much with that order.", "The remaining notes are on the crystal's structure and ground state.", "r²SCAN puts the magnetic metals Cr, Fe and Co too low in energy beside many of their compounds, so one that has been made can seem unstable, most of all where that element is among its competing phases.", "r²SCAN can give a metal moments that are too large, or that the real one lacks, and can choose the wrong order."], "structure": {"cell": {"a": 5.124}, "sites": [["Nb", "6f", 0.2441, 0, 0.5], ["Co", "1a", 0, 0, 0], ["Al", "1b", 0.5, 0.5, 0.5]], "relaxed_in": "r²SCAN", "starting_structure": "a calculated one from the Alexandria database"}, "values": {"plasma_frequency_eV": 3.71, "rms_fermi_velocity_1e5_m_per_s": 2.96, "resistivity_times_mean_free_path_1e-16_ohm_m2": 11.6, "spin_polarisation_of_current_percent": -3}, "ground_state": {"method": "r²SCAN", "program": "dft", "energy_above_hull_meV_per_atom": 58, "magnetic_order": "ferromagnetic"}, "notes_on_the_results": {"notes": ["The mean plasma frequency is 2.58 eV for the majority spin and 2.67 eV for the minority spin, which add in squares. In these sums the two spins have 0.68 and 0.33 states per eV and atom, with root-mean-square velocities of 2.51 and 3.71 × 10⁵ m/s. With one relaxation time, the current's spin polarisation is 3%, in favour of the minority spin."]}, "run_times": {"this_property": ["r²SCAN single point with band energies, 7 runs (8 atoms, 864 k-points, spin-polarised): from 10 s (bands at 45 k-points) to 23 s (bands at 589 k-points) on 16 vCPUs (AMD EPYC), summing to 2.1 min.", "BoltzTraP2, band interpolation and Boltzmann transport, 4 runs (8 atoms): from 7 s (11 bands, 45 irreducible k-points) to 11 s (14 bands, 589 irreducible k-points) on 4 vCPUs (AMD EPYC), summing to 32 s.", "Together these used 36 vCPU-minutes."]}}